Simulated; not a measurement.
{"formula": "C8H5F3OS", "space_group": "P2_1/c", "property": "Bader charges", "method": {"name": "r²SCAN+rVV10, with Bader's analysis of the density", "program": "our DFT code", "known_error": "In our tests on over 100 crystals, our DFT code's and VASP's mean charges of an element differed by 0.01 e in the median, and by about 0.3 e at most, in perchlorates, where our DFT code's match a calculation with all the electrons."}, "notes": ["Sites are numbered by element in the order of the structure's list, and are given only where an element's atoms differ by 0.05 e or more.", "A Bader charge is not an oxidation state: in a salt it's usually smaller, and in an alloy it also counts how the atoms share the space.", "Our own script averages the atoms' charges, and gives any maximum of the density on a bond between two like atoms of a non-metal or metalloid to those atoms.", "The remaining notes are on the crystal's structure and ground state.", "In a crystal of molecules, the gap in r²SCAN+rVV10 was typically 35 to 45% narrower than by G₀W₀ in our tests."], "caution": "The crystal's structure or ground state is in some doubt; see the notes after the results.", "values": {"mean_charges_e": {"C": 0.32, "H": 0.08, "O": -1.15, "S": 0.21, "F": -0.67}, "charges_of_unlike_sites_e": {"C1": -0.03, "C2": -0.02, "C3": 0.97, "C4": -0.03, "C5": 1.91, "C6": -0.18, "C7": -0.04, "C8": -0.02}, "mean_basin_volumes_Å3": {"C": 9.7, "H": 6.2, "O": 18.6, "S": 25.5, "F": 15.0}}, "structure": {"cell": {"a": 7.83, "b": 5.524, "c": 19.035, "beta": 102.06}, "sites": [["C", "4e", 0.1574, 0.1783, 0.2784], ["C", "4e", 0.184, 0.1746, 0.2084], ["C", "4e", 0.1993, 0.6049, 0.0565], ["C", "4e", 0.2162, 0.1272, 0.8233], ["C", "4e", 0.2444, 0.667, 0.9831], ["C", "4e", 0.2711, 0.1326, 0.6842], ["C", "4e", 0.3022, 0.565, 0.2984], ["C", "4e", 0.3317, 0.5626, 0.229], ["H", "4e", 0.0882, 0.0303, 0.2975], ["H", "4e", 0.1372, 0.0248, 0.1728], ["H", "4e", 0.1928, 0.1245, 0.8773], ["H", "4e", 0.3461, 0.7182, 0.3331], ["H", "4e", 0.4012, 0.7099, 0.2097], ["O", "4e", 0.0981, 0.7309, 0.0796], ["S", "4e", 0.3171, 0.1461, 0.5972], ["F", "4e", 0.1032, 0.7417, 0.9363], ["F", "4e", 0.3124, 0.0225, 0.4545], ["F", "4e", 0.3623, 0.6535, 0.4921]], "relaxed_in": "r²SCAN+rVV10", "starting_structure": "a measured one from the Crystallography Open Database"}, "ground_state": {"method": "r²SCAN+rVV10", "program": "our DFT code", "energy_above_hull_meV_per_atom": 290, "magnetic_order": "none"}, "notes_on_the_results": {"notes": ["The remaining notes are on the crystal's structure and ground state.", "The crystal's relaxation moved far from the starting structure.", "Its volume ends 8% smaller than in the measured structure from which it began. The calculation leaves out thermal and zero-point expansion."]}, "run_times": {"this_property": ["Our DFT code, r²SCAN+rVV10 single point with Bader charges (72 atoms, 60 k-points): 28 s on 16 vCPUs (AMD EPYC)."]}}